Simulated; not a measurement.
{"formula": "Sr4Sb6O19", "space_group": "I23", "property": "electronic permittivity and Born charges", "method": {"name": "HSE06 perturbation theory, with the ions held, on the structure from r²SCAN", "program": "dft", "known_error": "In our tests of HSE06 on 19 crystals without moments, the electronic permittivity was typically 2% from the measured one, and at worst 35% too low."}, "notes": ["The indices and the reflectance, at normal incidence, hold well below the gap and above the vibrations, and the polarisability is by Clausius and Mossotti's relation.", "Tensors have x along a and y in the plane of a and b, and a Born tensor is that of the atom at its site's listed position, with a row for each direction of the field. An element's sites are numbered in the structure's order.", "The structure's stability wasn't tested in HSE06.", "The values leave out spin–orbit coupling.", "The remaining notes are on the crystal's structure and ground state.", "The gap in r²SCAN is typically 20 to 30% too narrow, by our tests."], "values": {"electronic_permittivity": 3.29, "refractive_index": 1.81, "principal_refractive_indices": [1.815, 1.815, 1.815], "birefringence": 0.0, "reflectance_below_the_gap": 0.084, "electronic_polarisability_Å3_per_formula_unit": 42.7, "electronic_permittivity_tensor": [[3.29, 0, 0], [0, 3.29, 0], [0, 0, 3.29]], "born_charges_e": [{"site": "Sr", "mean": 2.53, "tensor": [[2.53, -0.09, 0.02], [0.02, 2.53, -0.09], [-0.09, 0.02, 2.53]]}, {"site": "Sb", "mean": 4.66, "tensor": [[5.23, 0, 0], [0, 3.69, 0.04], [0, -0.11, 5.07]]}, {"site": "O1", "mean": -2.27}, {"site": "O2", "mean": -1.9, "tensor": [[-1.85, 0, 0], [0, -1.55, -0.17], [0, -0.14, -2.3]]}, {"site": "O3", "mean": -2.04, "tensor": [[-1.32, -0.08, 0.12], [-0.13, -2.89, -0.56], [0.12, -0.54, -1.9]]}]}, "structure": {"cell": {"a": 9.382}, "sites": [["Sr", "8c", 0.147, 0.147, 0.147], ["Sb", "12e", 0.162, 0.5, 0], ["O", "2a", 0, 0, 0], ["O", "12d", 0.3599, 0, 0], ["O", "24f", 0.0108, 0.2885, 0.6657]], "relaxed_in": "r²SCAN", "starting_structure": "a calculated one from the Alexandria database"}, "ground_state": {"method": "r²SCAN", "program": "dft", "energy_above_hull_meV_per_atom": 32, "magnetic_order": "none"}, "run_times": {"this_property": ["HSE06 single point (29 atoms, 3×3×3 k-mesh): 49 s on 16 vCPUs (Intel Xeon).", "HSE06 DFPT permittivity and Born charges with their ground state (29 atoms, 3×3×3 k-mesh, further k-points of its own for the field's response): 1.9 min on 32 vCPUs (Intel Xeon).", "Together these used 74 vCPU-minutes."]}}